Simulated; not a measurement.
{"formula": "C12H16B2CaO6", "space_group": "P-1", "property": "Bader charges", "method": {"name": "r²SCAN+rVV10, with Bader's analysis of the density", "program": "our DFT code", "known_error": "In our tests on over 100 crystals, our DFT code's and VASP's mean charges of an element differed by 0.01 e in the median, and by about 0.3 e at most, in perchlorates, where our DFT code's match a calculation with all the electrons."}, "notes": ["Sites are numbered by element in the order of the structure's list, and are given only where an element's atoms differ by 0.05 e or more.", "A Bader charge is not an oxidation state: in a salt it's usually smaller, and in an alloy it also counts how the atoms share the space.", "Our own script averages the atoms' charges, and gives any maximum of the density on a bond between two like atoms of a non-metal or metalloid to those atoms.", "The remaining notes are on the crystal's structure and ground state.", "The gap in r²SCAN+rVV10 is typically 20 to 30% too narrow, by our tests."], "caution": "The crystal's structure or ground state is in some doubt; see the notes after the results.", "values": {"mean_charges_e": {"Ca": 1.66, "H": 0.25, "B": 2.32, "C": -0.15, "O": -1.41}, "charges_of_unlike_sites_e": {"H1": 0.04, "H2": 0.59, "H3": 0.01, "H4": 0.03, "H5": 0.59, "H6": 0.06, "H7": 0.57, "H8": 0.05, "H9": 0.06, "H10": 0.03, "H11": 0.02, "H12": 0.04, "H13": 0.63, "H14": 0.62, "H15": 0.04, "H16": 0.62, "C1": -0.06, "C2": -0.59, "C3": -0.08, "C4": -0.06, "C5": -0.05, "C6": -0.08, "C7": -0.08, "C8": -0.05, "C9": -0.57, "C10": -0.06, "C11": -0.09, "C12": -0.05, "O1": -1.39, "O2": -1.39, "O3": -1.38, "O4": -1.43, "O5": -1.43, "O6": -1.44}, "mean_basin_volumes_Å3": {"Ca": 11.7, "H": 5.1, "B": 1.5, "C": 11.9, "O": 15.4}}, "structure": {"cell": {"a": 5.617, "b": 7.913, "c": 15.107, "alpha": 95.67, "beta": 93.29, "gamma": 91.17}, "sites": [["Ca", "2i", 0.0173, 0.2462, 0.4999], ["H", "2i", 0.021, 0.2517, 1.0005], ["H", "2i", 0.0711, 0.4958, 0.3471], ["H", "2i", 0.0818, 0.7624, 0.7409], ["H", "2i", 0.2265, 0.2396, 0.7318], ["H", "2i", 0.2301, 0.0013, 0.6351], ["H", "2i", 0.2123, 0.4882, 0.1183], ["H", "2i", 0.2522, 0.2034, 0.3196], ["H", "2i", 0.2006, 0.8522, 0.8959], ["H", "2i", 0.2953, 0.3418, 0.8891], ["H", "2i", 0.3245, 0.9421, 0.05], ["H", "2i", 0.3404, 0.5841, 0.2732], ["H", "2i", 0.397, 1.0414, 0.2078], ["H", "2i", 0.4699, 0.7444, 0.5869], ["H", "2i", 0.4076, 0.8044, 0.3873], ["H", "2i", 0.4464, 0.2745, 0.0305], ["H", "2i", 0.4891, 0.3773, 0.5366], ["B", "2i", 0.1373, 0.9721, 0.3555], ["B", "2i", 0.2804, 0.5296, 0.6168], ["C", "2i", 0.0095, 0.7935, 0.0694], ["C", "2i", 0.0901, 0.9109, 0.2515], ["C", "2i", 0.1037, 0.198, 0.7789], ["C", "2i", 0.1443, 0.2566, 0.8684], ["C", "2i", 0.2036, 0.9013, 0.0978], ["C", "2i", 0.2429, 0.9582, 0.1877], ["C", "2i", 0.2359, 0.7045, 0.7709], ["C", "2i", 0.3024, 0.756, 0.8597], ["C", "2i", 0.3608, 0.5823, 0.72], ["C", "2i", 0.3676, 0.4327, 0.1489], ["C", "2i", 0.4386, 0.4843, 0.2376], ["C", "2i", 0.4989, 0.3134, 0.0998], ["O", "2i", 0.0107, 0.5152, 0.5994], ["O", "2i", 0.0916, 0.0115, 0.5957], ["O", "2i", 0.2654, 0.143, 0.372], ["O", "2i", 0.2633, 0.8546, 0.4085], ["O", "2i", 0.3499, 0.6614, 0.5593], ["O", "2i", 0.3694, 0.3641, 0.5804]], "relaxed_in": "r²SCAN+rVV10", "starting_structure": "a measured one from the Crystallography Open Database"}, "ground_state": {"method": "r²SCAN+rVV10", "program": "our DFT code", "energy_above_hull_meV_per_atom": 151, "magnetic_order": "none"}, "notes_on_the_results": {"notes": ["The remaining notes are on the crystal's structure and ground state.", "The crystal's relaxation moved far from the starting structure.", "Its volume ends 7% smaller than in the measured structure from which it began. The calculation leaves out thermal and zero-point expansion."]}, "run_times": {"this_property": ["Our DFT code, r²SCAN+rVV10 single point with Bader charges (74 atoms, 60 k-points): 51 s on 16 vCPUs (AMD EPYC)."]}}